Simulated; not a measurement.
{"formula": "La3GeSi", "space_group": "Pmmn", "property": "orbital make-up of the electronic states", "method": {"name": "r²SCAN, with Löwdin's projections of the states", "program": "our DFT code", "known_error": "In our tests on 61 crystals, our DFT code and VASP agreed within 0.05 eV on a centre and 1 point on a share nine times in ten, but another choice of orbitals often changes a share by 10 to 60% of itself, and typically moves a centre by 0.1 eV, or by 0.3 for an early metal's d and 0.7 for a metal's p."}, "notes": ["Our DFT code projects the states on free atoms' orbitals, made orthogonal by Löwdin's method, and our own script averages over energy, so counts and shares are approximate.", "A shell's centre is the mean energy of the middle 80% of its filled states, over all its element's atoms, and its marks are the means around their 10% and 90% points. Its count includes its share of the bonds, so a formally empty shell has one too.", "Energies are from the Fermi level, and states are counted down to −12 eV, or −17 for La 5d, Ge 4s, Ge 4p and Si 3p. A shell may have gaps between its marks, so its centre is a mean and needn't be a level. Weight in a distant band can pull a mark far out, and the centre too.", "Densities of states are of both spins, and are converged to about 5%, except beside narrow peaks and in dips. Those at the Fermi level are averaged over about 0.1 eV, so beside a steep edge they take in its tail.", "The rest of the states lies in shells that aren't named, such as most elements' outer s, or in no orbital, as between the atoms. Most metals' empty p shells aren't projected on, so their neighbours' counts and shares take in part of that weight.", "The d shell of La is wide enough to take in part of the neighbours' states, so its weight in the filled states and at the Fermi level can be too high.", "The f shell of La is empty in the free atom, so its count is mixed in from other states, and its weight in the filled states and at the Fermi level depends much on the projection."], "caution": "The crystal's structure or ground state is in some doubt; see the notes after the results.", "values": {"filled_shells": {"La 5d": {"electrons_per_atom": 2.2, "centre_eV": -1.59, "lower_mark_eV": -5.5, "upper_mark_eV": -0.2}, "La 4f": {"electrons_per_atom": 0.1, "centre_eV": -1.24, "lower_mark_eV": -3.9, "upper_mark_eV": -0.2}, "Ge 4s": {"electrons_per_atom": 1.3, "centre_eV": -8.21, "lower_mark_eV": -9.1, "upper_mark_eV": -5.7}, "Ge 4p": {"electrons_per_atom": 2.9, "centre_eV": -2.1, "lower_mark_eV": -4.1, "upper_mark_eV": -0.9}, "Si 3p": {"electrons_per_atom": 2.8, "centre_eV": -2.08, "lower_mark_eV": -4.1, "upper_mark_eV": -1.0}}, "states_at_the_fermi_level_per_eV_per_atom": 0.7, "mean_states_per_eV_per_atom_in_ranges_from_the_fermi_level": {"−1.5 to 0 eV": 0.8, "−0.3 to 0 eV": 0.74, "0 to 0.3 eV": 0.95, "0 to 1.5 eV": 1.01}, "shares_at_the_fermi_level_percent": {"La 5d": 76, "La 4f": 8, "Ge 4p": 4, "Si 3p": 3, "Ge 4s": 1, "the rest": 8}, "states_at_the_fermi_level_per_eV_per_atom_of_its_element": {"La 5d": 0.89, "La 4f": 0.091, "Ge 4s": 0.019, "Ge 4p": 0.15, "Si 3p": 0.12}}, "structure": {"origin_choice": 2, "cell": {"a": 4.59, "b": 9.253, "c": 6.714}, "sites": [["La", "2a", 0.25, 0.25, 0.2512], ["La", "4e", 0.25, 0.0463, 0.7555], ["Ge", "2b", 0.25, 0.75, 0.4369], ["Si", "2b", 0.25, 0.75, 0.0569]], "relaxed_in": "r²SCAN", "starting_structure": "a calculated one from the Alexandria database"}, "ground_state": {"method": "r²SCAN", "program": "our DFT code", "energy_above_hull_meV_per_atom": 89, "magnetic_order": "ferromagnetic", "kind_of_order_is_decided_in_this_method": false}, "notes_on_the_results": {"notes": ["Within 1.5 eV of the Fermi level the density of states, per eV and atom and averaged over about 0.1 eV, is highest (1.44) at the upper end of that range. Within 1.5 eV of the Fermi level it is lowest (0.54) at −0.50 eV.", "The remaining notes are on the crystal's structure and ground state.", "The magnetic order is undecided, since the lowest states are too close to rank with confidence. DFT often gives a metal weak moments that the real one lacks, so this one's may not be real."]}, "run_times": {"this_property": ["Our DFT code, r²SCAN single point with density of states (10 atoms, 192 k-points, 980-point k-mesh for the density of states, spin-polarised): 1.7 min on 16 vCPUs (AMD EPYC)."]}}